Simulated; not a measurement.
{"formula": "Zn2SiO4", "space_group": "Imma", "property": "large polarons", "method": {"name": "r²SCAN, by Fröhlich's model and Feynman's solution of it, from the band masses, the Born charges and the vibrations at Γ", "program": "dft", "known_error": "In our tests on six simple semiconductors and halides, the electrons' coupling lay within 20% of the value that follows from measurements in five (listed by Devreese, arXiv:cond-mat/0004497) and was half of it in CuCl (whose measured phonon we took from memory), and holes, edges of d or f bands and compounds of Pb, Bi or Po weren't tested."}, "notes": ["Masses are in electron masses, at the polar phonons' energy from each band edge, and α is the Fröhlich coupling. The model leaves out short-range forces, which can trap a carrier whatever its α.", "Here k is in the reciprocal vectors of the cell that is given.", "The remaining notes are on the crystal's structure and ground state.", "A real form can lie above another if it is made at high pressure or temperature. DFT can also misrank two forms, as r²SCAN puts rutile above anatase, and hcp Co above bcc.", "The gap in r²SCAN is typically 20 to 30% too narrow, by our tests."], "caution": "The crystal's structure or ground state is in some doubt; see the notes after the results.", "structure": {"cell": {"a": 5.736, "b": 11.498, "c": 8.389}, "sites": [["Zn", "4a", 0, 0, 0], ["Zn", "4e", 0, 0.25, 0.0303], ["Zn", "8g", 0.25, 0.6258, 0.25], ["Si", "8h", 0, 0.1208, 0.3828], ["O", "4e", 0, 0.25, 0.285], ["O", "4e", 0, 0.25, 0.7852], ["O", "8h", 0, 0.012, 0.2571], ["O", "16j", 0.2367, 0.123, 0.4916]], "relaxed_in": "r²SCAN", "starting_structure": "a measured one from the Crystallography Open Database"}, "values": {"electron_frohlich_coupling": 1.58, "electron_polaron_binding_meV": 113, "electron_polaron_mass_m_e": 0.45, "hole_frohlich_coupling": 4.2, "hole_polaron_binding_meV": 308, "hole_polaron_mass_m_e": null, "mean_longitudinal_polar_phonon_meV": 70}, "ground_state": {"method": "r²SCAN", "program": "dft", "energy_above_hull_meV_per_atom": 83, "magnetic_order": "none"}, "notes_on_the_results": {"notes": ["ε∞ is 3.62 and ε₀ is 11.7, and 1/ε∞ − 1/ε₀, as a mean over directions, is 0.191. The longitudinal polar modes that screen most lie between 37 and 123 meV. One mean stands for them only roughly.", "Electrons, at Γ: the conductivity mass is 0.34, and α uses ⟨√m⟩² = 0.33. Summed over the polar modes, α is 1.58, and with a mean phonon of 70 meV the length √(ħ/2mω) is 12.9 Å. The polaron is bound by 113 meV, and its mass is 0.45.", "Holes, at the zone-boundary point k = (0, 1, 0): the conductivity mass is 1.6, and α uses ⟨√m⟩² = 2.3. Summed over the polar modes, α is 4.20, and with a mean phonon of 69 meV the length √(ħ/2mω) is 4.9 Å. The polaron is bound by 308 meV, and its mass is 8.0. With the band's anisotropy, the coupling adds to the polaron's mass, to first order, as α = 6.62 would in a round band. By direction and band, the masses run from about 0.49 to 11 or more, so one mass stands for them only roughly. The polaron's mass counts as no value, since at so strong a coupling it rises steeply with any error in α, and the carrier may trap itself. Many carriers would lie further from the edge than the band was followed, so the conductivity mass and the polaron's mass are rough.", "Each band within 0.12 eV of an edge is calculated out to 0.4 Å⁻¹ from it, and interpolated smoothly between the calculated directions. The conductivity mass is from the carriers' mean squared speed in those bands, by Boltzmann's weights. Their kT is set to two fifths of the phonons' energy, so that a parabolic band's current would be carried at that energy.", "For the coupling and the range of masses, a band is taken as a parabola in each direction, which understates α and the polaron's mass where it flattens further out. Where it doesn't reach the phonons' energy, the parabola is fitted where it comes nearest to that, and is rough. In the coupling, a split-off band counts by its Boltzmann factor at 300 K, or is left out if it's over 0.04 eV away and flat in some direction. A polaron's mass is the conductivity mass times the factor that Feynman's whole solution gives for the ellipsoid that best fits its band.", "The remaining notes are on the crystal's structure and ground state.", "The crystal lies 83 meV per atom above another structure of this formula, a measured one (COD 9007627) in space group R-3."]}, "run_times": {"this_property": ["r²SCAN DFPT Γ-point phonons, permittivity and Born charges with their ground state (28 atoms, 32 k-points, further k-points of its own for the field's response): 62 s on 16 vCPUs (AMD EPYC).", "r²SCAN single point with band energies, 2 runs (28 atoms, 32 k-points, bands at 56 k-points): 10 to 11 s each on 16 vCPUs (AMD EPYC).", "Together these used 22 vCPU-minutes."]}}